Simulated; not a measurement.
{"formula": "Ba4SrAg", "space_group": "P2_1/m", "property": "plasma frequency and Fermi velocity", "method": {"name": "r²SCAN", "program": "The DFT code and BoltzTraP2 26.3.1", "known_error": "In our tests on 28 metals, its plasma frequencies missed the measured ones by 13% in the median and were mostly too high, most of all in the magnets Fe and FeSn, at 1.7 and 2.6 times the measured."}, "notes": ["BoltzTraP2 interpolated the bands from 1834 irreducible k-points. The sums over the Fermi surface are at 300 K, without spin–orbit coupling. The plasma frequency is Drude's, unscreened. All electrons are taken to have one mean free path λ, which isn't calculated. Correlations that make electrons heavier are left out.", "These are the figures of the magnetic order that is given, and can change much with that order.", "The remaining notes are on the crystal's structure and ground state.", "r²SCAN can give a metal moments that are too large, or that the real one lacks, and can choose the wrong order."], "caution": "The crystal's structure or ground state is in some doubt; see the notes after the results.", "structure": {"cell": {"a": 7.199, "b": 8.712, "c": 10.761, "beta": 101.81}, "sites": [["Ba", "2e", 0.1161, 0.25, 0.0478], ["Ba", "2e", 0.7817, 0.25, 0.6598], ["Ba", "4f", 0.3466, 0.5129, 0.778], ["Sr", "2e", 0.217, 0.25, 0.4365], ["Ag", "2e", 0.6323, 0.25, 0.9589]], "relaxed_in": "r²SCAN", "starting_structure": "a calculated one from the Alexandria database"}, "values": {"plasma_frequency_eV": 1.2, "rms_fermi_velocity_1e5_m_per_s": 2.02, "resistivity_times_mean_free_path_1e-16_ohm_m2": 76.9, "lowest_plasma_frequency_eV": 1.13, "highest_plasma_frequency_eV": 1.28, "resistivity_times_mean_free_path_along_best_axis_1e-16_ohm_m2": 73.5, "resistivity_times_mean_free_path_along_worst_axis_1e-16_ohm_m2": 80.5, "spin_polarisation_of_current_percent": -29}, "ground_state": {"method": "r²SCAN", "program": "dft", "energy_above_hull_meV_per_atom": 40, "magnetic_order": "ferromagnetic", "kind_of_order_is_decided_in_this_method": false}, "notes_on_the_results": {"notes": ["The plasma frequency is 1.28 eV at 13° from [101], 1.19 along b and 1.13 at 10° from [10−1], with a root mean square of 1.20.", "The resistivity times λ is 73.5 × 10⁻¹⁶ Ω m² along b, 76.9 at 25° from [101] and 80.5 at 2° from [10−1], with a harmonic mean of 76.9.", "The mean plasma frequency is 0.71 eV for the majority spin and 0.96 eV for the minority spin, which add in squares. In these sums the two spins have 0.44 and 0.31 states per eV and atom, with root-mean-square velocities of 1.56 and 2.53 × 10⁵ m/s. With one relaxation time, the current's spin polarisation is 29%, in favour of the minority spin.", "The remaining notes are on the crystal's structure and ground state.", "The magnetic order is undecided, since a rougher run with opposed spins, which are slight within the atomic spheres, ended near or below parallel spins and wasn't followed up."]}, "run_times": {"this_property": ["r²SCAN single point with band energies, 11 runs (12 atoms, 144 k-points, spin-polarised): from 65 s (bands at 44 k-points) to 3.2 min (bands at 611 k-points) on 16 vCPUs (AMD EPYC), summing to 28 min.", "BoltzTraP2, band interpolation and Boltzmann transport, 5 runs (12 atoms): from 3 s (19 bands, 44 irreducible k-points) to 18 s (20 bands, 1,834 irreducible k-points) on 4 vCPUs (AMD EPYC), summing to 35 s.", "Together these used 7.4 vCPU-hours."]}}